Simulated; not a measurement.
{"formula": "NaSmSe2", "space_group": "R-3m", "property": "band gap", "method": {"name": "HSE06, without phonons or spin–orbit coupling", "program": "our DFT code", "known_error": "In our tests on six semiconductors with 4f electrons in the core, HSE06's gap was narrower than the measured one, mostly an edge of absorption, by 0.35 eV on average and by up to 0.6."}, "notes": ["Real 4f levels can lie within the gap, and absorb light below it.", "Coordinates of k are in the reciprocal axes of the conventional cell.", "The remaining notes are on the crystal's structure and ground state.", "Sm is calculated as trivalent, with its 4f electrons held in the core, so their moment and levels are left out. Its PAW file is pslibrary's, regenerated with an added f projector that was set by agreement with VASP."], "structure": {"cell": {"a": 4.191, "c": 20.617}, "sites": [["Na", "3a", 0, 0, 0], ["Sm", "3b", 0, 0, 0.5], ["Se", "6c", 0, 0, 0.2458]], "relaxed_in": "r²SCAN+rVV10", "starting_structure": "a calculated one from the Materials Project"}, "values": {"band_gap_eV": 2.54, "gap_type": "indirect", "valence_top_at": "Γ", "conduction_bottom_at": "zone-boundary point k = (0, 0.5, 1)", "least_direct_gap_eV": 3.44, "least_direct_gap_at": "zone-boundary point k = (0, 0.5, 1)"}, "ground_state": {"method": "r²SCAN+rVV10", "program": "our DFT code", "energy_above_hull_meV_per_atom": 0, "band_gap_eV": 2.09, "magnetic_order_without_4f_moments": "none"}, "notes_on_the_results": {"notes": ["The remaining notes are on the crystal's structure and ground state.", "An estimate puts this formula's other structure higher. It rests on a stored DFT result in VASP's r²SCAN+rVV10, shifted by a fit to the scale of our DFT code's r²SCAN+rVV10. Only the shift depends on a structure that a learned potential relaxed."]}, "run_times": {"this_property": ["Our DFT code, HSE06 single point with band energies (4 atoms, 108 k-points, bands at 1 k-point): 11 s on 16 vCPUs (AMD EPYC)."]}}